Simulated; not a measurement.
{"formula": "KPaSb2", "space_group": "R-3m", "property": "band gap", "method": {"name": "HSE06, without phonons or spin–orbit coupling, but for the values that name the coupling", "program": "dft", "known_error": "In our three tests on gaps that end in an empty f level, HSE06 without spin–orbit coupling lay 0 to 1.1 eV above the measured optical gap."}, "notes": ["HSE06's band edges were sought on its k-mesh, at points where the ground state's bands lie at or near their edges, and where its own levels pointed to a narrower gap. So a place that symmetry doesn't fix is usually taken from those bands, and is only rough.", "The change that spin–orbit coupling makes to the gap is from HSE06 made self-consistent with it.", "Coordinates of k are in the reciprocal axes of the conventional cell.", "The remaining notes are on the crystal's structure and ground state.", "Few compounds of Pa have been made, so a missing competing phase is likelier than usual."], "values": {"band_gap_eV": 1.39, "gap_type": "indirect", "valence_top_at": "Γ", "conduction_bottom_at": "near k = (0.33, 0, 1.33)", "least_direct_gap_eV": 1.61, "least_direct_gap_at": "near k = (0.19, 0.18, 1.43)", "band_gap_with_spin_orbit_eV": 1.15, "least_direct_gap_with_spin_orbit_eV": 1.53}, "structure": {"cell": {"a": 4.522, "c": 24.03}, "sites": [["K", "3a", 0, 0, 0], ["Pa", "3b", 0, 0, 0.5], ["Sb", "6c", 0, 0, 0.2329]], "relaxed_in": "r²SCAN+rVV10", "starting_structure": "a calculated one from the Alexandria database"}, "ground_state": {"method": "r²SCAN+rVV10", "program": "dft", "energy_above_hull_meV_per_atom": 15, "band_gap_eV": 0.96, "band_gap_with_spin_orbit_eV": 0.85, "magnetic_order": "none"}, "run_times": {"this_property": ["HSE06 single point with band energies, 2 runs (4 atoms): 30 s (32 k-points, bands at 4 k-points) and 62 s (108 k-points, bands at 7 k-points) on 16 vCPUs (Intel Xeon).", "HSE06+SOC single point with band energies (4 atoms, 32 k-points, bands at 4 k-points): 91 s on 16 vCPUs (Intel Xeon).", "Together these used 49 vCPU-minutes."]}}